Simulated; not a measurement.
{"formula": "La2MnPt6B", "space_group": "R-3m", "property": "relaxed structure and formation energy", "method": {"name": "r²SCAN", "program": "our DFT code", "known_error": "On magnetic metals in our tests, it missed measured formation enthalpies by 0.08 eV per atom and volumes by 2% on average. Its competing phases and elements may have used any of our builds. Put on one zero, their energies agreed within 0.13 meV per atom in nine of ten, but about one magnetic run in fifty ended in another state."}, "notes": ["A learned potential took the relaxation's first steps, and DFT finished it. No distortion of lower symmetry was looked for, except any that an order of spins or orbitals brings, so the crystal may be unstable against one.", "The values with spin–orbit coupling rest on a further run, with no atom moved and the spins started along c. All the others leave it out. In our tests on six compounds, our DFT code and VASP differed by 0.01 eV per atom on average in the coupling's effect on the formation energy.", "The hull is built from a list of measured and predicted phases of these elements, in the same method. Most of those were relaxed by a learned potential and then loosely by DFT, which in a few left the potential's cell as it was.", "In our tests the cohesive energies of 22 transition metals missed by 0.4 eV per atom on average, and a compound carries its elements' errors in proportion.", "The states at the Fermi level are averaged over about 0.1 eV.", "Our list of phases has no other structure of this formula, so none was compared.", "r²SCAN can give a metal moments that are too large, or that the real one lacks, and can choose the wrong order."], "values": {"formation_energy_eV_per_atom": -0.924, "energy_above_hull_meV_per_atom": 70, "cohesive_energy_eV_per_atom": 6.06, "band_gap_eV": 0.0, "states_at_fermi_level_per_eV_per_atom": 0.36, "unenhanced_sommerfeld_coefficient_mJ_per_K2_per_mol_of_atoms": 0.84, "density_g_per_cm3": 13.48, "volume_Å3_per_atom": 18.65, "magnetic_order": "antiferromagnetic", "kind_of_order_is_decided_in_this_method": true, "net_moment_μB_per_formula_unit": 0.0, "formation_energy_with_spin_orbit_eV_per_atom": -0.89, "band_gap_with_spin_orbit_eV": 0.0, "states_at_fermi_level_with_spin_orbit_per_eV_per_atom": 0.36, "dimensions_of_bonding": 3, "is_polar": false, "nearest_neighbours_Å": {"Pt–B": 2.11, "Mn–Pt": 2.6, "La–Pt": 3.06}, "neighbours": {"La": "9 Pt (6 at 3.06 and 3 at 3.48 Å), 3 Mn at 3.45 Å and 3 La at 3.84 Å", "Mn": "6 Pt at 2.60 Å and 6 La at 3.45 Å [icosahedron]", "Pt": "1 B at 2.11 Å, 1 Mn at 2.60 Å, 6 Pt (2 at 2.76, 2 at 2.98 and 2 at 2.99 Å) and 3 La (2 at 3.06 and 1 at 3.48 Å)", "B": "6 Pt at 2.11 Å [BPt₆ octahedron]"}, "lowest_mixture_of_other_formulas": [{"formula": "LaPt3B", "space_group": "P4mm", "share_of_atoms": 0.357, "formation_energy_eV_per_atom": -0.98, "structure_is_by_analogy": true}, {"formula": "La7Pt16", "space_group": "I-42m", "share_of_atoms": 0.329, "formation_energy_eV_per_atom": -1.148, "structure_is_by_analogy": true}, {"formula": "MnPt", "space_group": "P4/mmm", "share_of_atoms": 0.2, "formation_energy_eV_per_atom": -0.76, "structure_is_from": "the Materials Project"}, {"formula": "LaPt2B", "space_group": "P6_222", "share_of_atoms": 0.114, "formation_energy_eV_per_atom": -1.006, "structure_is_from": "the Materials Project"}], "energy_above_that_mixture_meV_per_atom": 70}, "structure": {"cell": {"a": 5.735, "c": 19.645}, "sites": [["La", "6c", 0, 0, 0.2836], ["Mn", "3a", 0, 0, 0], ["Pt", "18h", 0.1601, 0.8399, 0.1044], ["B", "3b", 0, 0, 0.5]], "relaxed_in": "r²SCAN", "before_relaxation": {"source": "a calculated one from the Alexandria database", "space_group": "R-3m", "cell": {"a": 5.772, "c": 19.685}, "sites": [["La", "6c", 0, 0, 0.284], ["Mn", "3a", 0, 0, 0], ["Pt", "18h", 0.1604, 0.8396, 0.1039], ["B", "3b", 0, 0, 0.5]]}}, "notes_on_the_results": {"notes": ["The formation energy is relative to double hcp La, antiferromagnetic δ-Mn (lower in r²SCAN than its usual form), fcc Pt and α-rhombohedral B."]}, "run_times": {"relaxation_and_ground_state": ["The learned potential PET-OMat, first guess at the structure, which DFT may not use (10 atoms): 7 s on 4 vCPUs (AMD EPYC).", "Our DFT code, r²SCAN single point, 4 runs (10 atoms, spin-polarised): from 8 s (4×4×4 k-mesh) to 18 s (288 k-points, light settings) on 4 vCPUs (AMD EPYC), summing to 56 s.", "Our DFT code, r²SCAN single point, 5 runs (spin-polarised): from 7 s (20 atoms, 121 k-points, light settings) to 29 s (20 atoms, 338 k-points) on 16 vCPUs (AMD EPYC), summing to 95 s.", "Our DFT code, r²SCAN relaxation, 2 runs (spin-polarised): 14 s (10 atoms, 245 k-points, 5 steps) and 14 s (20 atoms, 121 k-points, 4 steps) on 16 vCPUs (AMD EPYC).", "Our DFT code, r²SCAN single point with band energies (20 atoms, 338 k-points, bands at 94 k-points, spin-polarised): 63 s on 16 vCPUs (AMD EPYC).", "Our DFT code, r²SCAN single point with density of states (20 atoms, 50 k-points, 400-point k-mesh for the density of states, spin-polarised): 18 s on 16 vCPUs (AMD EPYC).", "Our DFT code, r²SCAN+SOC single point with density of states (20 atoms, 50 k-points, 400-point k-mesh for the density of states): 60 s on 16 vCPUs (AMD EPYC).", "Together these used 75 vCPU-minutes."]}}